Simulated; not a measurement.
{"formula": "Y2TiNbSi2", "space_group": "P-4m2", "property": "Bader charges", "method": {"name": "r²SCAN, with Bader's analysis of the density", "program": "our DFT code", "known_error": "In our tests on over 100 crystals, our DFT code's and VASP's mean charges of an element differed by 0.01 e in the median, and by about 0.3 e at most, in perchlorates, where our DFT code's match a calculation with all the electrons."}, "notes": ["A Bader charge is not an oxidation state: in a salt it's usually smaller, and in an alloy it also counts how the atoms share the space.", "Our own script averages the atoms' charges, and gives any maximum of the density on a bond between two like atoms of a non-metal or metalloid to those atoms.", "Electrons between the atoms, as in an electride, count as an atom's unless the density has a maximum there.", "The remaining notes are on the crystal's structure and ground state.", "r²SCAN can give a metal moments that are too large, or that the real one lacks, and can choose the wrong order."], "values": {"mean_charges_e": {"Y": 1.53, "Ti": 1.04, "Nb": 0.13, "Si": -2.12}, "mean_basin_volumes_Å3": {"Y": 17.2, "Ti": 12.1, "Nb": 19.6, "Si": 29.0}}, "structure": {"cell": {"a": 4.004, "c": 7.738}, "sites": [["Y", "2g", 0, 0.5, 0.3481], ["Ti", "1a", 0, 0, 0], ["Nb", "1b", 0.5, 0.5, 0], ["Si", "2g", 0, 0.5, 0.764]], "relaxed_in": "r²SCAN", "starting_structure": "a calculated one from the Open Quantum Materials Database"}, "ground_state": {"method": "r²SCAN", "program": "our DFT code", "energy_above_hull_meV_per_atom": 8, "magnetic_order": "antiferromagnetic"}, "run_times": {"this_property": ["Our DFT code, r²SCAN single point with Bader charges (12 atoms, 392 k-points, spin-polarised): 48 s on 16 vCPUs (AMD EPYC)."]}}